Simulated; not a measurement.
{"formula": "MnRh2Te2Se2", "space_group": "C2/m", "property": "phonon spectrum", "method": {"name": "harmonic phonons by finite displacements in r²SCAN", "program": "The DFT code for the forces and phonopy 4.13 for the dynamical matrices, with our own scripts for the force constants, their interpolation and the sums", "known_error": "In our tests on crystals that r²SCAN makes magnetic metals, the highest optical frequency at Γ, without any longitudinal shift, was typically 4% from the measured one and at worst 19% (12 crystals), but it gave a stable ferromagnet (hcp Co) a large imaginary mode in two programs. Those tests had phonopy's usual interpolation, and not this one, which hasn't been tested against measurement. It's least sure for the softest sound waves, which it can make too stiff or too soft, and so for the displacements, above all in layers, chains or molecules."}, "notes": ["The force constants are from frozen waves at 8 distinct wavevectors, on a superlattice that is at least 7 Å across.", "Its magnetic state has less symmetry than its space group, as has any distortion that comes with it, which can split modes, and where it makes two kinds of one named point, the softer is listed.", "The electrons are smeared by 0.15 eV, which weakens any anomaly that comes from the Fermi surface.", "On a superlattice under 10 Å across the displacements may be off by 5% or more, since it has few of the long waves on which they rest.", "The sums over the modes are given whether or not the crystal survives to each temperature, and leave out anharmonicity, thermal expansion, the electrons' part and the spins' part.", "The k-points can move a metal's low modes far: in our tests a denser mesh raised one by half in one metal, and made a large imaginary one real in another.", "An instability that the Fermi surface causes between the calculated wavevectors could be missed, as could a weak one to a uniform strain.", "The Debye temperature is that of a Debye spectrum with the same mean frequency, and can lie far from the usual one, which rests on the sound waves.", "Wavevectors q are in the reciprocal axes of the conventional cell.", "The values leave out spin–orbit coupling.", "The remaining notes are on the crystal's structure and ground state.", "r²SCAN can give a metal moments that are too large, or that the real one lacks, and can choose the wrong order."], "caution": "Some of these results are doubtful; see the notes after them.", "structure": {"cell": {"a": 12.92, "b": 3.854, "c": 6.927, "beta": 118.65}, "sites": [["Mn", "2a", 0, 0, 0], ["Rh", "4i", 0.248, 0, 0.2476], ["Te", "4i", 0.1355, 0, 0.4819], ["Se", "4i", 0.3663, 0, 0.0315]], "relaxed_in": "r²SCAN", "starting_structure": "a calculated one from the Open Quantum Materials Database"}, "values": {"has_imaginary_modes": false, "highest_frequency_cm-1": 220, "optical_frequencies_at_gamma_cm-1": [79, 92, 93, 96, 127, 135, 151, 152, 153, 160, 175, 184, 196, 201, 203, 204, 204, 205], "frequencies_at_zone_boundary_cm-1": {"q = (1, 0, 1/2)": [36, 50, 59, 66, 82, 94, 109, 110, 138, 145, 147, 149, 159, 171, 179, 194, 194, 200, 206, 209, 218], "q = (1, 0, 0)": [37, 45, 60, 81, 84, 98, 103, 127, 134, 136, 144, 152, 170, 172, 176, 193, 200, 208, 209, 214, 218], "q = (0, 0, 1/2)": [48, 54, 60, 61, 90, 95, 104, 108, 139, 147, 150, 154, 162, 179, 183, 186, 202, 206, 209, 211, 220], "q = (1/2, 1/2, 0)": [73, 83, 86, 102, 111, 115, 120, 126, 134, 137, 144, 154, 168, 173, 185, 186, 200, 200, 207, 209, 214], "q = (1/2, 1/2, 1/2)": [80, 81, 89, 96, 105, 114, 123, 124, 132, 137, 143, 147, 168, 174, 189, 191, 201, 202, 204, 210, 214]}, "dispersion_cm-1": {"(ζ, 0, 0)": {"ζ = 0": [0, 0, 0, 80, 92, 93, 96, 127, 135, 151, 152, 153, 160, 175, 184, 196, 201, 203, 204, 204, 205], "ζ = 1/4*": [15, 15, 23, 82, 90, 95, 96, 126, 135, 148, 148, 153, 164, 173, 186, 194, 197, 204, 205, 205, 209], "ζ = 1/2*": [27, 29, 42, 85, 88, 96, 99, 124, 136, 142, 147, 152, 168, 172, 186, 190, 198, 206, 207, 209, 214], "ζ = 3/4*": [35, 40, 56, 84, 85, 98, 102, 126, 134, 137, 146, 151, 171, 172, 178, 192, 200, 207, 209, 213, 217], "ζ = 1": [37, 45, 60, 81, 84, 98, 103, 127, 134, 136, 144, 152, 170, 172, 176, 193, 200, 208, 209, 214, 218]}, "(0, ζ, 0)": {"ζ = 0": [0, 0, 0, 80, 92, 93, 96, 127, 135, 151, 152, 153, 160, 175, 184, 196, 201, 203, 204, 204, 205], "ζ = 1/4*": [42, 56, 89, 95, 104, 113, 118, 125, 133, 135, 139, 146, 152, 180, 181, 195, 200, 202, 203, 210, 211], "ζ = 1/2*": [77, 79, 88, 108, 109, 112, 124, 125, 127, 142, 143, 155, 164, 176, 181, 193, 194, 204, 205, 209, 214], "ζ = 3/4*": [51, 73, 84, 90, 99, 105, 123, 125, 134, 136, 141, 160, 168, 170, 175, 193, 197, 203, 208, 211, 214], "ζ = 1": [37, 45, 60, 81, 84, 98, 103, 127, 134, 136, 144, 152, 170, 172, 176, 193, 200, 208, 209, 214, 218]}, "(0, 0, ζ)": {"ζ = 0": [0, 0, 0, 80, 92, 93, 96, 127, 135, 151, 152, 153, 160, 175, 184, 196, 201, 203, 204, 204, 205], "ζ = 1/8*": [14, 18, 26, 76, 87, 98, 99, 125, 135, 150, 152, 153, 160, 176, 183, 196, 198, 203, 205, 205, 208], "ζ = 1/4*": [27, 34, 51, 69, 80, 101, 104, 118, 137, 149, 151, 153, 161, 179, 182, 190, 200, 205, 207, 208, 213], "ζ = 3/8*": [40, 48, 61, 71, 74, 103, 104, 111, 138, 147, 151, 154, 161, 179, 183, 186, 201, 206, 208, 210, 218], "ζ = 1/2": [48, 54, 60, 61, 90, 95, 104, 108, 139, 147, 150, 154, 162, 179, 183, 186, 202, 206, 209, 211, 220]}}, "density_of_states": {"bin_width_cm-1": 20, "percent_of_modes": [0, 1, 4, 6, 9, 11, 14, 12, 9, 11, 21]}, "mean_frequency_cm-1": 145, "mean_frequency_by_element_cm-1": {"Mn": 131, "Rh": 165, "Te": 131, "Se": 145}, "debye_temperature_of_the_mean_frequency_K": 278, "widest_gap_cm-1": 0, "zero_point_energy_meV_per_atom": 26.9, "vibrational_free_energy_meV_per_atom": {"50 K": 26, "100 K": 22, "200 K": 1, "298 K": -32, "600 K": -175, "1000 K": -425}, "vibrational_entropy_J_per_K_mol_atoms": {"50 K": 3.9, "100 K": 12.9, "200 K": 27.1, "298 K": 36.4, "600 K": 53.4, "1000 K": 66.0}, "isochoric_heat_capacity_J_per_K_mol_atoms": {"50 K": 8.2, "100 K": 17.4, "200 K": 22.6, "298 K": 23.8, "600 K": 24.7, "1000 K": 24.8}, "isochoric_specific_heat_at_298_K_J_per_g_K": 0.248, "mean_on_site_force_constant_N_per_m": {"Mn": 62, "Rh": 182, "Te": 147, "Se": 106}, "rms_displacement_along_one_axis_at_298_K_Å": {"Mn": 0.109, "Rh": 0.078, "Te": 0.082, "Se": 0.086}, "rms_displacement_along_one_axis_at_0_K_Å": {"Mn": 0.052, "Rh": 0.035, "Te": 0.035, "Se": 0.041}, "rms_displacement_by_axis_at_298_K_Å": {"Mn": {"a": 0.096, "b": 0.112, "c": 0.124}, "Rh": {"a": 0.087, "b": 0.072, "c": 0.071}, "Te": {"a": 0.09, "b": 0.078, "c": 0.078}, "Se": {"a": 0.088, "b": 0.081, "c": 0.082}}}, "ground_state": {"method": "r²SCAN", "program": "dft", "energy_above_hull_meV_per_atom": 46, "magnetic_order": "antiferromagnetic"}, "notes_on_the_results": {"notes": ["For the interpolation, each force constant is shared among its pair's periodic images, with weights that fall as the seventh power of their distance, and the shares are then adjusted to meet Born and Huang's conditions of rotational invariance and zero stress. That leaves the modes at the superlattice's own wavevectors as they were calculated.", "The zone's boundary is listed only where a wave doubles the cell. The softest mode there has 50% of its kinetic energy on Te, 29% on Rh and 13% on Se. Te moves furthest.", "The spectrum has no gap wider than 6 cm⁻¹.", "It's calculated as a metal, without LO–TO splitting, so if the real crystal has a gap, the top of each band of modes may be too low.", "The forces are those of its calculated antiferromagnetic order at 0 K.", "The dispersion's lines are in the reciprocal axes of the conventional cell, and run from Γ up to the wave that doubles the primitive cell. A point with * is interpolated, which is least sure for the lowest branches, and can make a real mode imaginary, or an imaginary one real. On a superlattice under 10 Å across, a low mode with * can be off by half or more, as one was in our test of HfVGe. The moments make some equivalent directions unlike. Each line is only one of those, and its indices don't say which.", "The remaining notes are on the crystal's structure and ground state.", "The ground state's bands, in r²SCAN, touch or overlap only slightly, and that functional can close a real gap."]}, "run_times": {"this_property": ["r²SCAN single point, 109 runs (spin-polarised): from 2.0 min (14 atoms, 384 k-points) to 6.0 min (28 atoms, 192 k-points) on 16 vCPUs (AMD EPYC), summing to 5.5 h.", "phonopy, phonon spectrum and thermal properties from given force constants (7 atoms): 1 s on 4 vCPUs (AMD EPYC).", "phonopy, phonon spectrum and thermal properties from given force constants (7 atoms): 2 s on 1 vCPU (Intel Xeon).", "phonopy, phonon density of states from given force constants (7 atoms): 1 s on 1 vCPU (Intel Xeon).", "phonopy, phonon dispersion from given force constants (7 atoms): 1 s on 1 vCPU (Intel Xeon).", "Together these used 89 vCPU-hours."]}}